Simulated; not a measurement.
{"formula": "Ca2Pt3Al4Si", "space_group": "P-4m2", "property": "electric field gradients and quadrupole couplings", "method": {"name": "r²SCAN", "program": "our DFT code", "known_error": "These runs use's own PAW data, which differ from the ground state's."}, "notes": ["The gradients are for atoms at rest. Vzz is the tensor's principal value of largest size. A coupling is the size of eQVzz/h, for the isotope's tabulated quadrupole moment Q (Stone, IAEA, INDC(NDS)-0833, 2021). A site's number counts its element's sites in the structure's order.", "Spin–orbit coupling is left out, which can move the gradients at and beside Pt. In our tests it moved some heavy elements' by next to nothing, and Bi's in Bi₂Se₃ by over half."], "caution": "Some of these results are doubtful; see the notes after them.", "structure": {"cell": {"a": 4.176, "c": 10.671}, "sites": [["Ca", "2g", 0, 0.5, 0.2465], ["Pt", "1a", 0, 0, 0], ["Pt", "2g", 0, 0.5, 0.632], ["Al", "1c", 0.5, 0.5, 0.5], ["Al", "1d", 0, 0, 0.5], ["Al", "2g", 0, 0.5, 0.8654], ["Si", "1b", 0.5, 0.5, 0]], "relaxed_in": "r²SCAN", "starting_structure": "a calculated one from the Alexandria database"}, "values": {"sites": {"Ca": {"Vzz_1e21_V_per_m2": 1.66, "asymmetry": 0.41, "isotope": "43Ca", "quadrupole_coupling_size_MHz": 1.64, "highest_NQR_line_MHz": 0.345}, "Pt1": {"Vzz_1e21_V_per_m2": -8.0, "asymmetry": 0.0, "Vzz_axis": "along c"}, "Pt2": {"Vzz_1e21_V_per_m2": -13.3, "asymmetry": 0.31, "Vzz_axis": "along c (towards a neighbouring Al)"}, "Al1": {"Vzz_1e21_V_per_m2": -0.18, "asymmetry": 0.0, "isotope": "27Al", "quadrupole_coupling_size_MHz": 0.637, "highest_NQR_line_MHz": 0.191}, "Al2": {"Vzz_1e21_V_per_m2": -0.06, "asymmetry": 0.0, "isotope": "27Al", "quadrupole_coupling_size_MHz": 0.222, "highest_NQR_line_MHz": 0.067}, "Al3": {"Vzz_1e21_V_per_m2": 1.62, "asymmetry": 0.68, "isotope": "27Al", "quadrupole_coupling_size_MHz": 5.73, "highest_NQR_line_MHz": 1.6}, "Si": {"Vzz_1e21_V_per_m2": -4.75, "asymmetry": 0.0}}}, "ground_state": {"method": "r²SCAN", "program": "our DFT code", "energy_above_hull_meV_per_atom": 87, "magnetic_order": "none"}, "repeats": [{"of": "a calculation of field gradients", "report": ["Electric field gradients at Pt, by VASP in r²SCAN, for the crystal at rest. Vzz is the tensor's principal value of largest size, in 10²¹ V/m², and η its asymmetry. Every atom is held where it was in our DFT code's calculation of the field gradients.", "Pt1: Vzz = −8.28 along c and η = 0. A coarser mesh of k-points changes it by 8%.", "Pt2: Vzz = −17.6 along c (towards a neighbouring Al) and η = 0.25.", "Of these sites Pt2 counts, since its gradient is the largest.", "Vzz at other sites: Ca +1.65, Al1 −0.15, Al2 −0.05, Al3 +1.51, Si −4.65.", "Spin–orbit coupling is left out, which can move the gradients at and beside Pt.", "The number of sites follows from the structure, which the repeat holds, so it isn't checked.", "In our repeats of about 150 crystals, VASP's gradients of over 10²¹ V/m² at Os to Hg differed in size from those of our DFT code by a median 19%, and were the larger four times in five."]}], "notes_on_the_results": {"notes": ["At Pt1, a coarser mesh of k-points changes the gradient by 9%.", "By Löwdin's projections in our DFT code, Pt1's d orbitals hold 9.08 electrons, and dxy + dx²−y² − (dxz + dyz)/2 − dz² is 0.00, with z along the axis of Vzz; Pt2's d orbitals hold 9.10 electrons, and dxy + dx²−y² − (dxz + dyz)/2 − dz² is +0.05, with z along the axis of Vzz. These counts move charge from anions to cations, so they compare only between sites with like neighbours, and to about 0.03 electron. A positive imbalance makes Vzz more positive, but uneven p orbitals, which aren't counted, often outweigh it.", "The gradient at Pt1 and Pt2 is what is left of large parts that cancel.", "At Ca, Al1, Al2, Al3 and Si, a coarser mesh of k-points may change the gradient by up to a quarter, or by 0.04 × 10²¹ V/m² where it is small.", "We haven't compared a gradient at Pt1 and Pt2 with measurement, so the known error doesn't cover it."]}, "run_times": {"this_property": ["Our DFT code, r²SCAN single point with electric field gradients (10 atoms, 2,250 k-points): 2.9 min on 4 vCPUs (Intel Xeon).", "Our DFT code, r²SCAN single point with electric field gradients on a coarser k-mesh as a check (10 atoms, 968 k-points): 38 s on 4 vCPUs (Intel Xeon).", "Our DFT code, r²SCAN single point (10 atoms, 486 k-points): 26 s on 4 vCPUs (AMD EPYC).", "Together these used 16 vCPU-minutes."]}}